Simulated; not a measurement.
{"formula": "CuGaCrO4", "space_group": "P4_122", "property": "magnetic ground state among collinear orders", "method": {"name": "r²SCAN+U (U = 1 eV on Cr)", "program": "dft", "known_error": "On oxides and halides with a U in our tests, it told rightly whether a magnet has a net moment or is an antiferromagnet in 158 of 184, missed measured ordered moments by 0.3 μB on average, and gave an order to 10 of 11 that really have none. Its competing phases and elements may have used any of our builds. Put on one zero, their energies agreed within 0.13 meV per atom in nine of ten, but about one magnetic run in fifty ended in another state."}, "notes": ["The moments are spins alone, and a site's is that within a sphere whose radius is about 0.4 of its atom's shortest bond.", "A label such as O1 counts that element's sites, in the structure's order.", "r²SCAN binds monovalent Cu in oxides too weakly against divalent Cu and the metal, by about 0.1 eV for each Cu atom in our test against measurement. So it makes Cu₂O unstable against CuO and Cu, though the real one is stable."], "caution": "Some of these results are doubtful; see the notes after them.", "values": {"magnetic_order": "antiferromagnetic", "kind_of_order_is_decided_in_this_method": true, "net_moment_μB_per_formula_unit": 0.0, "site_moments_μB": {"Cu": [0.68, -0.68], "Cr": [2.4, -2.4], "O1": [0.07, -0.07], "O2": [0.06, -0.06]}, "list_of_orders": [{"order": "the ground state's order (spins opposed in half of the Cr–Cu pairs at 2.89 Å, half of the Cu–Cu pairs at 2.92 Å and all of the Cr–Cu pairs at 2.97 Å)", "energy_meV_per_magnetic_atom": -16.0}, {"order": "spins opposed in half of the Cr–Cu pairs at 2.89 Å, none of the Cu–Cu pairs at 2.92 Å and half of the Cr–Cu pairs at 2.97 Å", "energy_meV_per_magnetic_atom": -14.4}, {"order": "spins opposed in half of the Cr–Cu pairs at 2.89 Å, half of the Cu–Cu pairs at 2.92 Å and half of the Cr–Cu pairs at 2.97 Å", "energy_meV_per_magnetic_atom": -10.9}, {"order": "Cr opposed to Cu (spins opposed in all of the Cr–Cu pairs at 2.89 Å, none of the Cu–Cu pairs at 2.92 Å and all of the Cr–Cu pairs at 2.97 Å)", "energy_meV_per_magnetic_atom": -4.6}, {"order": "parallel spins", "energy_meV_per_magnetic_atom": 0}]}, "structure": {"cell": {"a": 5.783, "c": 8.55}, "sites": [["Cu", "4a", 0, 0.244, 0], ["Ga", "4c", 0.2509, 0.2509, 0.375], ["Cr", "4b", 0.5, 0.2463, 0], ["O", "8d", 0.0164, 0.2557, 0.7407], ["O", "8d", 0.2549, 0.4894, 0.9883]], "relaxed_in": "r²SCAN+U (U = 1 eV on Cr)", "starting_structure": "a calculated one from the Open Quantum Materials Database"}, "ground_state": {"method": "r²SCAN+U", "program": "dft", "energy_above_hull_meV_per_atom": 40}, "notes_on_the_results": {"notes": ["By their coarse meshes of k-points, the list's energies can be several meV off.", "Spins are opposed in half of the Cr–Cu pairs at 2.89 Å and in half of the Cu–Cu pairs at 2.92 Å.", "This is the lowest state found from 14 collinear starts. The list's distances and energies, per Cu or Cr atom, are from rougher runs with fewer k-points, on the structure relaxed from parallel spins. With the two compared states relaxed and with the full k-points, this state lies 16.8 meV per Cu or Cr atom below parallel spins. The list leaves out further states, from −8.7 up.", "The crystal has moments on Cu, which has no U, and in our tests on such compounds the gap in r²SCAN+U was typically a third of HSE06's."]}}